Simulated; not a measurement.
{"formula": "FeAlO3", "space_group": "Pna2_1", "property": "lattice thermal conductivity", "of": {"temperature_K": 300}, "method": {"name": "the phonons' Boltzmann equation with three-phonon, four-phonon and isotope scattering but none by spins, and wave-like tunnelling between branches, on forces from r²SCAN+U", "program": "The DFT code, phono3py 4.13 and FourPhonon 1.3, with our own scripts for the force constants", "known_error": "In our test of r²SCAN near 300 K on 44 crystals that are bonded in three dimensions, it lay typically 13% above single crystals' measured values and 50% above polycrystals', and one in ten was off by a factor of 2. None of those was a metal or a magnet, or held hydrogen."}, "notes": ["The crystal is taken as perfectly ordered, and any mixing of its elements on one kind of site, as in a solid solution, would usually lower the conductivity, and greatly if their masses differ widely.", "The conductivity is a mean over directions, for the perfect lattice as it is at 0 K, whether or not that survives to this temperature.", "The force constants were fitted to the forces in 70 randomly displaced supercells, with Born charges found by perturbation theory with PBEsol+U, on the crystal as relaxed in that, with a U of 3.5 eV on Fe.", "The forces are those of the ferrimagnetic state that was calculated, at 0 K. Heat that the spins carry is left out, and so is their scattering of phonons. That scattering would lower the lattice's part, above all where the spins are disordered. In our test at 300 K, MnF₂, MnO and MnTe, and NiO and Fe₂O₃ with a U, came out at 0.7 to 1.4 times their measured conductivities, but Cr₂O₃ at 3.4 times.", "The strongest bonds set the cubic forces' share, which says little of a loosely held atom.", "The carriers' medians are weighted by the heat that each mode carries, and that of the free path needn't be the product of the other two. These medians follow whichever modes still carry the heat, so more scattering can raise them.", "Branches are counted from the lowest at each wavevector.", "The phonons' mesh has 105 wavevectors, and a listed mode's share of the heat is that of all its equivalent wavevectors together. The modes nearest Γ also stand for the longer waves that the mesh misses, so their shares, and those of the lowest frequencies, depend on the mesh.", "Tunnelling between branches is in the conductivity, and is left out of the shares of the heat and of the medians.", "An element's sites are numbered in the order in which the structure lists them.", "The heat capacity and the diffusivity too are the vibrations' alone.", "Wavevectors q are in the reciprocal axes of the conventional cell.", "The remaining notes are on the crystal's structure and ground state.", "In our tests on oxides, the gap in r²SCAN with a U missed measured ones by 0.5 eV on average, and was about as often too wide as too narrow.", "r²SCAN+U can choose the wrong magnetic order, or give one to a crystal that really has none."], "values": {"conductivity_W_per_m_K": 6.8, "conductivity_by_axis_W_per_m_K": {"a": 7.7, "b": 6.3, "c": 6.5}, "isotopically_pure_conductivity_W_per_m_K": 6.9, "conductivity_in_100_nm_grains_W_per_m_K": 4.8, "conductivity_by_axis_within_one_100_nm_grain_W_per_m_K": {"a": 5.6, "b": 4.3, "c": 4.4}, "frequency_below_which_heat_is_carried_in_100_nm_grains_cm-1": {"50%": 99, "90%": 236}, "percent_of_heat_by_the_lowest_three_branches_in_100_nm_grains": 60, "lattice_thermal_diffusivity_mm2_per_s": 2.3, "isochoric_heat_capacity_MJ_per_m3_K": 2.94, "heat_carriers": {"median_free_path_nm": 40, "median_speed_km_per_s": 4.1, "median_lifetime_ps": 9.4, "percent_of_heat_capacity_that_carries_half_the_heat": 0.7}, "frequency_below_which_heat_is_carried_cm-1": {"50%": 81, "90%": 194}, "percent_of_heat_by_frequency_cm-1": {"0 to 50": 12, "50 to 100": 49, "100 to 150": 24, "150 to 200": 4, "200 to 250": 4, "250 to 300": 2, "over 300": 5}, "percent_of_heat_by_branch": {"1": 25, "2": 28, "3": 14, "4": 7, "5": 8, "6": 1, "7 to 120": 15}, "modes_that_carry_the_most_heat": [{"branch": 3, "at": "q = (0, 1/5, 0)", "equivalent_wavevectors": 2, "frequency_cm-1": 66, "speed_km_per_s": 8.2, "lifetime_ps": 19, "percent_of_heat": 5.3}, {"branch": 2, "at": "q = (0, 1/5, 1/3)", "equivalent_wavevectors": 4, "frequency_cm-1": 62, "speed_km_per_s": 4.2, "lifetime_ps": 24, "percent_of_heat": 5.0}, {"branch": 4, "at": "q = (0, 0, 1/3)", "equivalent_wavevectors": 2, "frequency_cm-1": 99, "speed_km_per_s": 6.4, "lifetime_ps": 12, "percent_of_heat": 3.7}, {"branch": 1, "at": "q = (1/7, 1/5, 1/3)", "equivalent_wavevectors": 8, "frequency_cm-1": 75, "speed_km_per_s": 4.2, "lifetime_ps": 10, "percent_of_heat": 3.5}, {"branch": 3, "at": "q = (1/7, 0, 0)", "equivalent_wavevectors": 2, "frequency_cm-1": 81, "speed_km_per_s": 7.8, "lifetime_ps": 9.5, "percent_of_heat": 3.3}, {"branch": 2, "at": "q = (0, 1/5, 0)", "equivalent_wavevectors": 2, "frequency_cm-1": 39, "speed_km_per_s": 4.9, "lifetime_ps": 31, "percent_of_heat": 3.2}, {"branch": 2, "at": "q = (1/7, 0, 0)", "equivalent_wavevectors": 2, "frequency_cm-1": 47, "speed_km_per_s": 4.8, "lifetime_ps": 24, "percent_of_heat": 3.2}, {"branch": 2, "at": "q = (1/7, 1/5, 1/3)", "equivalent_wavevectors": 8, "frequency_cm-1": 76, "speed_km_per_s": 3.9, "lifetime_ps": 10, "percent_of_heat": 3.0}], "heat_capacity_weighted_anharmonic_linewidth_percent_of_frequency": 1.3, "cubic_forces_at_classical_thermal_displacements_percent_of_harmonic": 14, "four_phonon_percent_of_heat_carrying_phonons_scattering": 5, "tunnelling_percent_of_conductivity": 10}, "structure": {"cell": {"a": 4.976, "b": 8.562, "c": 9.287}, "sites": [["Fe", "4a", 0.1662, 0.0317, 0], ["Fe", "4a", 0.1843, 0.3498, 0.2189], ["Al", "4a", 0.1674, 0.345, 0.7964], ["Al", "4a", 0.181, 0.663, 0.9941], ["O", "4a", -0.0007, 0.1751, 0.8555], ["O", "4a", 0.0008, 0.5103, 0.8701], ["O", "4a", 0.0134, 0.8208, 0.8823], ["O", "4a", 0.1466, 0.3334, 0.6041], ["O", "4a", 0.1639, 0.6687, 0.6272], ["O", "4a", 0.1648, 0.0062, 0.5995]], "relaxed_in": "r²SCAN+U (U = 2.5 eV on Fe)", "starting_structure": "a calculated one from the Materials Project"}, "ground_state": {"method": "r²SCAN+U", "program": "dft", "energy_above_hull_meV_per_atom": 21, "magnetic_order": "ferrimagnetic"}, "notes_on_the_results": {"notes": ["The conductivity would be 5% higher without four-phonon scattering, and unchanged in the relaxation-time approximation.", "Our own correction for the longest sound waves, which phono3py's mesh samples poorly, gives 19% of the conductivity.", "The grains' walls are taken to scatter every phonon. The conductivity in grains includes 0.71 W/(m K) of tunnelling, which was calculated again with the walls' scattering added to the modes' widths. The values by axis within one grain include tunnelling.", "Tunnelling isn't calculated again for the mean values without four-phonon scattering and with one isotope of each element, but is held at 0.71 W/(m K).", "By the fitted force constants, the lowest optical mode at Γ is 108 cm⁻¹, moving the atoms mostly along a, with 66% of its kinetic energy on Fe (34% on Fe2 and 32% on Fe1), 24% on O and 10% on Al; and the lowest mode of the waves that double the cell, at q = (0, 0, 1/2), is 70 cm⁻¹, moving the atoms mostly along a, with 48% of its kinetic energy on Fe (24% on Fe1 and 24% on Fe2), 33% on O and 19% on Al. A mode can be low because its atoms are heavy, so these shares needn't show which atom is held most loosely.", "A separate calculation of its harmonic spectrum, by frozen waves, found no imaginary mode at its own wavevectors.", "The remaining notes are on the crystal's structure and ground state.", "Its opposed Fe moments are equal, as in an antiferromagnet, and it counts as ferrimagnetic only because no symmetry relates their sites."]}, "run_times": {"this_property": ["Drawing of randomly displaced supercells: 6 s on 4 vCPUs (AMD EPYC).", "r²SCAN+U single point, 74 runs (spin-polarised): from 24 s (200 atoms, 1 k-point) to 4.2 min (200 atoms, 6 k-points) on 16 vCPUs (Intel Xeon), summing to 84 min.", "PBEsol+U single point (40 atoms, 24 k-points, spin-polarised): 43 s on 4 vCPUs (AMD EPYC).", "PBEsol+U single point (40 atoms, 108 k-points, spin-polarised): 44 s on 16 vCPUs (AMD EPYC).", "PBEsol+U relaxation (40 atoms, 24 k-points, spin-polarised, 5 steps): 24 s on 16 vCPUs (AMD EPYC).", "PBEsol+U single point with band energies, 2 runs (40 atoms, 108 k-points, spin-polarised): 50 s (bands at 11 k-points) and 87 s (bands at 56 k-points) on 16 vCPUs (AMD EPYC).", "PBEsol+U DFPT permittivity and Born charges with their ground state (40 atoms, 54 k-points, further k-points of its own for the field's response, spin-polarised): 3.6 min on 16 vCPUs (Intel Xeon).", "phono3py and FourPhonon, phonon Boltzmann transport with three-phonon scattering and randomly sampled four-phonon processes, after a fit of force constants to given forces (40 atoms, 105 three-phonon q-points): 11 min on 16 vCPUs (AMD EPYC).", "Together these used 27 vCPU-hours."]}}